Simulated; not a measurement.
{"formula": "Li", "space_group": "Im-3m", "property": "sound speeds, the Debye temperature, and rough estimates of the thermal conductivity", "method": {"name": "Christoffel's equation for sound, starting from the crystal as relaxed in BLYP", "program": "dft", "run_in": "BLYP", "by_quantity": ["Debye temperature, longitudinal speed of sound, transverse speed of sound: BLYP, from the elastic constants"], "in_general": "The elastic constants, from strained cells in the ground state's own method, give the speeds and the Debye temperature. Cahill's model gives the conductivity of a glass, and Slack's formula a rough one for the crystal, with no scattering calculated and the anharmonicity guessed from Poisson's ratio. In our test on 51 measured crystals, with r²SCAN's elastic constants, Slack's was typically off by a factor of 2.6, either way. The ground state's own program gives the stresses. Our own scripts fit the elastic constants to them, and apply the published formulas."}, "structure": {"cell": {"a": 3.422}, "sites": [["Li", "2a", 0, 0, 0]], "relaxed_in": "BLYP", "starting_structure": "a measured one from the Crystallography Open Database"}, "values": {"longitudinal_sound_speed_of_a_polycrystal_in_km/s": 5.84, "shear_sound_speed_of_a_polycrystal_in_km/s": 2.74, "Debye_mean_of_the_sound_speeds_in_km/s": 2.7, "highest_sound_speed_in_any_direction_in_km/s": 7.07, "lowest_sound_speed_in_any_direction_in_km/s": 1.13, "acoustic_impedance_of_a_polycrystal_in_MRayl": 3.4, "Debye_temperature_from_the_elastic_constants_in_K": 296, "least_lattice_thermal_conductivity_at_300_K_by_Cahill's_model_in_W/(m_K)": 0.76, "lattice_thermal_conductivity_at_300_K_by_Slack's_formula_in_W/(m_K)": null}, "notes_on_the_results": {"notes": ["Sound, from the elastic constants by the DFT code's BLYP: in a polycrystal 5.84 km/s lengthwise and 2.74 in shear, from a bulk modulus of 13.8 GPa, a shear modulus of 4.3 GPa and a density of 0.57 g/cm³. Its acoustic impedance is 3.4 MRayl.", "The three waves' speeds in km/s are 5.07, 4.41 and 4.41 along a. Over all directions they range from 1.13 to 7.07.", "Debye temperature: 296 K, from a mean speed of 2.70 km/s, which is over the single crystal's directions and weights the slowest waves most.", "Cahill's model gives 0.76 W/(m K) at 300 K for the conductivity that its lattice would have as a glass, which is roughly the least that it could have.", "In BLYP it is a metal, whose electrons carry and scatter heat, so Slack's estimate is left out."]}, "run_times": {"this_calculation": ["BLYP relaxation in a fixed cell for the elastic constants, 2 runs (1 atom, 27×27×27 k-mesh, 1 step): 3 s each on 4 vCPUs (AMD EPYC)."]}}